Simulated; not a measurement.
{"formula": "Na3Li3CdI8", "space_group": "R-3m", "property": "relaxed structure and formation energy", "method": {"name": "r²SCAN+rVV10", "program": "our DFT code"}, "notes": ["A learned potential took the relaxation's first steps, and DFT finished it. No distortion of lower symmetry was looked for, except any that an order of spins or orbitals brings, so the crystal may be unstable against one.", "The values with spin–orbit coupling rest on a further run, with no atom moved. All the others leave it out. In our tests on six compounds, our DFT code and VASP differed by 0.01 eV per atom on average in the coupling's effect on the formation energy.", "The hull is built from a list of measured and predicted phases of these elements, in the same method. Most of those were relaxed by a learned potential and then loosely by DFT, which in a few left the potential's cell as it was.", "A label such as I1 counts that element's sites, in the structure's order.", "The formation energy is relative to bcc Na, bcc Li, hcp Cd and solid I₂.", "Our list of phases has no other structure of this formula, so none was compared.", "The gap of a halide in r²SCAN+rVV10 is typically 25 to 35% too narrow, by our tests.", "With spin–orbit coupling a gap in r²SCAN+rVV10 is usually too narrow, so it needn't be nearer the real one than the gap without."], "values": {"formation_energy_eV_per_atom": -1.269, "energy_above_hull_meV_per_atom": 8, "cohesive_energy_eV_per_atom": 2.68, "band_gap_eV": 2.8, "gap_is_direct": false, "least_direct_gap_eV": 2.82, "density_g_per_cm3": 4.32, "volume_Å3_per_atom": 31.19, "magnetic_order": "none", "formation_energy_with_spin_orbit_eV_per_atom": -1.254, "band_gap_with_spin_orbit_eV": 2.53, "least_direct_gap_with_spin_orbit_eV": 2.53, "dimensions_of_bonding": 3, "is_polar": false, "nearest_neighbours_Å": {"Li–I": 3.01, "Cd–I": 3.02, "Na–I": 3.16}, "neighbours": {"Na": "6 I at 3.16 Å [NaI₆ octahedron, angles 86 to 94°]", "Li": "6 I at 3.01 Å [LiI₆ octahedron]", "Cd": "6 I at 3.02 Å [CdI₆ octahedron]", "I1": "3 Li at 3.01 Å and 3 Na at 3.16 Å", "I2": "2 Li at 3.01 Å, 1 Cd at 3.02 Å and 2 Na at 3.16 Å"}, "lowest_mixture_of_other_formulas": [{"formula": "LiI", "space_group": "Fm-3m", "share_of_atoms": 0.4, "formation_energy_eV_per_atom": -1.365, "structure_is_from": "the Materials Project"}, {"formula": "NaI", "space_group": "Fm-3m", "share_of_atoms": 0.4, "formation_energy_eV_per_atom": -1.472, "structure_is_from": "the Materials Project"}, {"formula": "CdI2", "space_group": "P6_3mc", "share_of_atoms": 0.2, "formation_energy_eV_per_atom": -0.71, "structure_is_from": "the Materials Project"}], "energy_above_that_mixture_meV_per_atom": 8}, "structure": {"cell": {"a": 8.643, "c": 21.694}, "sites": [["Na", "9d", 0.5, 0, 0.5], ["Li", "9e", 0.5, 0, 0], ["Cd", "3a", 0, 0, 0], ["I", "6c", 0, 0, 0.2557], ["I", "18h", 0.1671, 0.8329, 0.0776]], "relaxed_in": "r²SCAN+rVV10", "before_relaxation": {"source": "a calculated one from the Alexandria database", "space_group": "R-3m", "cell": {"a": 8.765, "c": 22.217}, "sites": [["Na", "9d", 0.5, 0, 0.5], ["Li", "9e", 0.5, 0, 0], ["Cd", "3a", 0, 0, 0], ["I", "6c", 0, 0, 0.2565], ["I", "18h", 0.1665, 0.8335, 0.0762]]}}, "notes_on_the_results": {"notes": ["Through its 6 I, Na shares edges with 4 Na, 4 Li and 2 Cd, and corners with 6 Li. Through its 6 I, Li shares edges with 4 Na, 4 Li and 2 Cd, and corners with 6 Na. Through its 6 I, Cd shares edges with 6 Na and 6 Li.", "No moments survive from a start with parallel spins.", "The band gap is indirect, from a point near k = (0.2, 0, 0.6) to Γ. At their nearest, the two edges' k-points lie 0.24 Å⁻¹ apart. The least direct gap lies at Γ. Here k is in the reciprocal axes of the conventional cell."], "on_the_method": {"known_error": "On compounds with a large volume per atom in our tests, it missed measured formation enthalpies by 0.06 eV per atom and volumes by 1.7% on average. Its competing phases and elements may have used any of our builds. Put on one zero, their energies agreed within 0.13 meV per atom in nine of ten, but about one magnetic run in fifty ended in another state."}}, "run_times": {"relaxation_and_ground_state": ["The learned potential PET-MAD, first guess at the structure, which DFT may not use (15 atoms): 11 s on 4 vCPUs (AMD EPYC).", "Our DFT code, r²SCAN+rVV10 single point, 3 runs (15 atoms): from 10 s (16 k-points) to 24 s (108 k-points) on 4 vCPUs (Intel Xeon), summing to 56 s.", "Our DFT code, r²SCAN+rVV10 relaxation (15 atoms, 3×3×3 k-mesh, 4 steps): 9 s on 16 vCPUs (Intel Xeon).", "Our DFT code, r²SCAN+rVV10 single point with band energies (15 atoms, 3×3×3 k-mesh, bands at 36 k-points): 10 s on 16 vCPUs (Intel Xeon).", "Our DFT code, r²SCAN+rVV10 single point with band energies (15 atoms, 3×3×3 k-mesh, bands at 14 k-points): 21 s on 4 vCPUs (Intel Xeon).", "Our DFT code, r²SCAN+rVV10+SOC single point with band energies, 2 runs (15 atoms, 16 k-points): 12 s (with a search for the band edges over many further k-points) and 28 s (bands at 10 k-points) on 16 vCPUs (Intel Xeon).", "Together these used 22 vCPU-minutes."]}}